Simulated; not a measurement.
{"material": "amorphous Zr₀.₇Al₀.₃O₁.₈₅ on monolayer WS₂", "family": "amorphous insulators on monolayer channels", "design": {"channel": "WS2", "host": "Zr", "guest": "Al", "share": 0.3, "nitrogen": 0}, "what": "band alignment of amorphous Zr₀.₇Al₀.₃O₁.₈₅ and monolayer WS₂, as the mean of 16 stacks", "method": "A stack is periodic, with one perfect trigonal prismatic sheet of 12 formula units between the two faces of a film of the insulator. The film was melted and quenched alone by the learned potential PET-MAD, with every mass set to 25 u, and four hydrogens on each face, which extra anions balance (two H₂O in an oxide). Restraints kept it within 21 Å, the anions apart, and each hydrogen on an anion near its face. That potential, with D3's dispersion, laid the sheet on the film and set the stack's height. Then r²SCAN+rVV10 relaxed its atoms for up to about eight steps at Γ, and r²SCAN at one other k-point lined up the sheet and the film's middle by the potentials at their atoms. The insulator's edges are medians over 6 cells of the glass alone, which PET-MAD quenched and r²SCAN relaxed. They are from PBE0 with 1/ε∞ of exact exchange, in one snapshot of PET-MAD's zero-point and 300 K vibrations. The sheet is cut from the 2H crystal, as r²SCAN+rVV10 relaxes that. Its edges are the free sheet's in HSE06, each moved as spin–orbit coupling moves r²SCAN's. The code is our DFT code, but for the crystal, the spin–orbit shifts and the glass's ε∞, which are VASP's. The optical permittivity is from r²SCAN in VASP.", "check_against_measurements": {"summary": "This method failed its check, against 20 barriers for holes by photoemission on MoS₂ and WS₂ of one or more layers. A change of insulator was 1.31 eV off (root mean square), where 0.5 was allowed and predicting no change gives 1.28. The values were 1.0 eV off, and the worst, one each of TiO₂ and ZnO, 2.5 eV. Three changes of channel on silica were 0.95 eV off, against 0.57. Six conduction edges by internal photoemission were from 0.4 eV too low to 1.4 eV too high. These figures are from before hydrogen was tethered to the anions in the melt. The channel's gap, which the barrier for electrons subtracts, is unchecked, as are the density, the permittivity and the bonds.", "properties": {}}, "caveats": ["The barriers rest on the dipoles of the film's faces, which the potential and the assumed amount of hydrogen set, and the standard errors leave that out. The potential feels no long-range field, and nothing keeps a film unpolarised. So a stack's barriers are for the film's middle, between faces whose own can differ by 2 eV. An insulator that is grown on a sheet may meet it quite differently, and its screening of the sheet's gap isn't included.", "A stack has a gap if r²SCAN gives it over 0.3 eV at its one k-point. The others are averaged in, and the mean is unsound if they are the majority.", "By our own rule, a cell is partly crystallised if its cations' strongest Bragg peak is over half a perfect crystal's. Glassy ones have 0.15 to 0.4 of it, and some lie between.", "The hybrid's gaps of these glasses can miss those of real films by about 2 eV either way. Silica's is 9.9 eV against a measured 8.9 (Afanas'ev and Stesmans, 2000).", "The quick quench leaves defects in some films, such as molecules of water, or silicon with under four anions."], "against_photoemission": "This very pair wasn't compared. In the check's ZrO₂ on monolayer WS₂, the barrier for holes is 0.57 eV below one group's measured value. This design may miss by another amount.", "percent_of_stacks_with_a_gap": 100.0, "channel_gap_ev": 2.09, "values": {"electron_barrier_ev": 1.855, "hole_barrier_ev": 2.085, "insulator_gap_ev": 6.03, "density_g_cm3": 4.71, "optical_permittivity": 4.056}, "standard_errors_of_sampling": {"electron_barrier_ev": 0.108, "hole_barrier_ev": 0.113, "insulator_gap_ev": 0.053, "density_g_cm3": 0.07, "optical_permittivity": 0.062}, "standard_deviation_between_stacks_ev": 0.408, "with_the_glass_edges_from": {"r2scan": {"electron_barrier_ev": 1.209, "hole_barrier_ev": 1.107}, "hse06": {"electron_barrier_ev": 1.567, "hole_barrier_ev": 1.854}, "dielectric_dependent_pbe0_at_rest": {"electron_barrier_ev": 1.944, "hole_barrier_ev": 2.219}}, "partly_crystallised_but_counted_with_the_rest": {"stacks": "0 of 16", "cells_of_the_glass": "0 of 6"}, "estimate_for_four_sheets": {"how": "No such stack was calculated. Four free sheets' edges are placed by the potentials at their outermost sheet's atoms, in the monolayer's line-up. They are from a 6×6 k-mesh, which can widen the gap by about 0.1 eV.", "electron_barrier_ev": 1.89, "hole_barrier_ev": 2.466, "channel_gap_ev": 1.674}, "definitions": "The barrier for holes is the channel's valence edge less the insulator's, and that for electrons is the insulator's conduction edge less the channel's. By our own rule, the glass's valence edge passes over one filled level for every 20 anions, which in oxides usually puts it 0.2 to 0.7 eV under the highest, and with nitrogen can put it further. Its conduction edge passes over up to as many empty levels that are spread over fewer than ten atoms.", "run_times": ["r²SCAN and HSE06 on the channel in our DFT code, 2 runs (3 to 12 atoms): 22 to 28 s each on 16 vCPUs (AMD EPYC, Intel Xeon).", "melt, quench and vibrations of the glass with PET-MAD, 6 runs (114 atoms): 1,701 to 1,749 s each on 4 vCPUs (AMD EPYC).", "r²SCAN relaxation of the glass in our DFT code, 6 runs (114 atoms): 88 to 669 s each on 16 vCPUs (AMD EPYC).", "levels of the glass in our DFT code, once with HSE06 and twice with dielectric-dependent PBE0, 6 runs (114 atoms): 209 to 320 s each on 16 vCPUs (AMD EPYC).", "melt and quench of the film with PET-MAD, 16 runs (126 atoms): 695 to 2,047 s each on 4 vCPUs (AMD EPYC, Intel Xeon).", "relaxation of the sheet on the film with PET-MAD and D3, 16 runs (162 atoms): 401 to 667 s each on 4 vCPUs (AMD EPYC).", "r²SCAN+rVV10 relaxation of the stack in our DFT code, 16 runs (162 atoms): 51 to 120 s each on 16 vCPUs (AMD EPYC, Intel Xeon)."]}